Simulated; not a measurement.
{"formula": "Mg6Cd2Ga", "space_group": "P-62m", "property": "Bader charges", "method": {"name": "r²SCAN, with Bader's analysis of the density", "program": "our DFT code", "known_error": "In our tests on over 100 crystals, our DFT code's and VASP's mean charges of an element differed by 0.01 e in the median, and by about 0.3 e at most, in perchlorates, where our DFT code's match a calculation with all the electrons."}, "notes": ["A Bader charge is not an oxidation state: in a salt it's usually smaller, and in an alloy it also counts how the atoms share the space.", "Our own script averages the atoms' charges, and gives any maximum of the density on a bond between two like atoms of a non-metal or metalloid to those atoms.", "Electrons between the atoms, as in an electride, count as an atom's unless the density has a maximum there."], "caution": "The crystal's structure or ground state is in some doubt; see the notes after the results.", "values": {"mean_charges_e": {"Mg": 1.39, "Cd": -2.66, "Ga": -3.04}, "mean_basin_volumes_Å3": {"Mg": 8.4, "Cd": 46.4, "Ga": 44.7}}, "structure": {"cell": {"a": 8.089, "c": 3.318}, "sites": [["Mg", "3f", 0.2783, 0, 0], ["Mg", "3g", 0.628, 0, 0.5], ["Cd", "2c", "1/3", "2/3", 0], ["Ga", "1b", 0, 0, 0.5]], "relaxed_in": "r²SCAN", "starting_structure": "a calculated one from the Alexandria database"}, "ground_state": {"method": "r²SCAN", "program": "our DFT code", "energy_above_hull_meV_per_atom": 0, "magnetic_order": "none"}, "notes_on_the_results": {"notes": ["The remaining notes are on the crystal's structure and ground state.", "The crystal's relaxation moved far from the starting structure."]}, "run_times": {"this_property": ["Our DFT code, r²SCAN single point with Bader charges (9 atoms, 540 k-points): 34 s on 4 vCPUs (Intel Xeon)."]}}